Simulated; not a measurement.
{"formula": "Ca6Te5", "space_group": "C2/m", "property": "infrared spectrum", "method": {"name": "r²SCAN+rVV10, from the harmonic vibrations at Γ and the Born charges, with the response to a field in r²SCAN", "program": "dft", "known_error": "In our tests of r²SCAN on 200 measured infrared and Raman lines of 41 crystals, half of the frequencies were within 1.6% and nine in ten within 7%, soft ones worst, but no intensity was compared with a measurement."}, "notes": ["By symmetry, the optical modes are 7Ag + 8Bg, seen in Raman spectra alone; and 6Au + 9Bu, seen in infrared spectra alone.", "Only a few kinds of bond are examined in naming a mode's motion, so it may also stretch others.", "The lines are at their harmonic, transverse frequencies. Stability away from Γ wasn't calculated. Intensities are areas, averaged over directions and for a mole of the formula as it's written. A relative one has the largest as 100, and is null where symmetry forbids the line. Brackets give the direction of the field that is absorbed. Only the main shares of the kinetic energy are given.", "The values leave out spin–orbit coupling."], "caution": "Some of these results are doubtful; see the notes after them.", "values": {"infrared_active_lines": 15, "strongest_line_cm-1": 181, "its_intensity_km_per_mol": 551, "total_intensity_km_per_mol": 2792, "highest_polar_longitudinal_frequency_cm-1": 211, "lines": [{"frequency_cm-1": 70, "symmetry": "Bg", "relative_intensity": null, "raman_active": true, "kinetic_energy": "Te 68%, Ca 32%"}, {"frequency_cm-1": 70, "symmetry": "Bu (⊥ b)", "relative_intensity": 5, "raman_active": false, "kinetic_energy": "Te 75%, Ca 25%"}, {"frequency_cm-1": 74, "symmetry": "Bg", "relative_intensity": null, "raman_active": true, "kinetic_energy": "Te 79%, Ca 21%"}, {"frequency_cm-1": 76, "symmetry": "Ag", "relative_intensity": null, "raman_active": true, "kinetic_energy": "Te 76%, Ca 24%"}, {"frequency_cm-1": 81, "symmetry": "Bu (⊥ b)", "relative_intensity": 3, "raman_active": false, "kinetic_energy": "Te 78%, Ca 22%"}, {"frequency_cm-1": 83, "symmetry": "Au (∥ b)", "relative_intensity": 4, "raman_active": false, "kinetic_energy": "Te 83%, Ca 17%"}, {"frequency_cm-1": 84, "symmetry": "Bg", "relative_intensity": null, "raman_active": true, "kinetic_energy": "Te 85%"}, {"frequency_cm-1": 94, "symmetry": "Bu (⊥ b)", "relative_intensity": 3, "raman_active": false, "kinetic_energy": "Te 89%"}, {"frequency_cm-1": 100, "symmetry": "Au (∥ b)", "relative_intensity": 0, "raman_active": false, "kinetic_energy": "Te 94%"}, {"frequency_cm-1": 101, "symmetry": "Ag", "relative_intensity": null, "raman_active": true, "kinetic_energy": "Te 88%"}, {"frequency_cm-1": 103, "symmetry": "Bg", "relative_intensity": null, "raman_active": true, "kinetic_energy": "Te 92%"}, {"frequency_cm-1": 108, "symmetry": "Bu (⊥ b)", "relative_intensity": 5, "raman_active": false, "kinetic_energy": "Te 82%, Ca 18%"}, {"frequency_cm-1": 117, "symmetry": "Ag", "relative_intensity": null, "raman_active": true, "kinetic_energy": "Ca 85%, Te 15%"}, {"frequency_cm-1": 118, "symmetry": "Bg", "relative_intensity": null, "raman_active": true, "kinetic_energy": "Ca 66%, Te 34%"}, {"frequency_cm-1": 124, "symmetry": "Bu (⊥ b)", "relative_intensity": 43, "raman_active": false, "kinetic_energy": "Ca 64%, Te 36%"}, {"frequency_cm-1": 130, "symmetry": "Bu (⊥ b)", "relative_intensity": 60, "raman_active": false, "kinetic_energy": "Ca 60%, Te 40%"}, {"frequency_cm-1": 130, "symmetry": "Au (∥ b)", "relative_intensity": 68, "raman_active": false, "kinetic_energy": "Ca 76%, Te 24%"}, {"frequency_cm-1": 149, "symmetry": "Ag", "relative_intensity": null, "raman_active": true, "kinetic_energy": "Ca 95%"}, {"frequency_cm-1": 159, "symmetry": "Bg", "relative_intensity": null, "raman_active": true, "kinetic_energy": "Ca 96%", "motion": "stretches Ca–Te"}, {"frequency_cm-1": 163, "symmetry": "Ag", "relative_intensity": null, "raman_active": true, "kinetic_energy": "Ca 92%", "motion": "stretches Ca–Te"}, {"frequency_cm-1": 165, "symmetry": "Bu (⊥ b)", "relative_intensity": 33, "raman_active": false, "kinetic_energy": "Ca 87%", "motion": "stretches Ca–Te"}, {"frequency_cm-1": 172, "symmetry": "Au (∥ b)", "relative_intensity": 62, "raman_active": false, "kinetic_energy": "Ca 87%", "motion": "stretches Ca–Te"}, {"frequency_cm-1": 176, "symmetry": "Bg", "relative_intensity": null, "raman_active": true, "kinetic_energy": "Ca 82%, Te 18%", "motion": "stretches Ca–Te"}, {"frequency_cm-1": 179, "symmetry": "Bu (⊥ b)", "relative_intensity": 85, "raman_active": false, "kinetic_energy": "Ca 79%, Te 21%", "motion": "stretches Ca–Te"}, {"frequency_cm-1": 181, "symmetry": "Bu (⊥ b)", "relative_intensity": 100, "raman_active": false, "kinetic_energy": "Ca 78%, Te 22%", "motion": "stretches Ca–Te"}, {"frequency_cm-1": 185, "symmetry": "Bg", "relative_intensity": null, "raman_active": true, "kinetic_energy": "Ca 80%, Te 20%", "motion": "stretches Ca–Te"}, {"frequency_cm-1": 188, "symmetry": "Au (∥ b)", "relative_intensity": 35, "raman_active": false, "kinetic_energy": "Ca 93%", "motion": "stretches Ca–Te"}, {"frequency_cm-1": 193, "symmetry": "Ag", "relative_intensity": null, "raman_active": true, "kinetic_energy": "Ca 93%", "motion": "stretches Ca–Te"}, {"frequency_cm-1": 195, "symmetry": "Au (∥ b)", "relative_intensity": 0, "raman_active": false, "kinetic_energy": "Ca 95%", "motion": "stretches Ca–Te"}, {"frequency_cm-1": 221, "symmetry": "Ag", "relative_intensity": null, "raman_active": true, "kinetic_energy": "Ca 99%", "motion": "stretches Ca–Te"}]}, "structure": {"cell": {"a": 7.691, "b": 13.314, "c": 7.692, "beta": 109.52}, "sites": [["Ca", "4i", 0.2582, 0, 0.7465], ["Ca", "8j", 0.2432, 0.3382, 0.7445], ["Te", "2a", 0, 0, 0], ["Te", "4g", 0, 0.331, 0], ["Te", "4h", 0, 0.1664, 0.5]], "relaxed_in": "r²SCAN+rVV10", "starting_structure": "a calculated one from the Alexandria database"}, "ground_state": {"method": "r²SCAN+rVV10", "program": "dft", "energy_above_hull_meV_per_atom": 68, "magnetic_order": "none"}, "notes_on_the_results": {"notes": ["The second strongest line, at 179 cm⁻¹, is 85% as strong as the strongest, so a small error could make them change places.", "The Born charges, as means over directions and each element's atoms, are 2.14 for Ca and −2.57 for Te. A line's dipole needn't follow from the mean Born charges, since their principal values run from −3.19 to −2.17 for Te.", "The remaining notes are on the crystal's structure and ground state.", "In r²SCAN+rVV10, a gap as narrow as this crystal's is often half the real one, or less."]}, "run_times": {"this_property": ["r²SCAN+rVV10 finite-difference Γ-point phonons with their ground state (11 atoms, 96 k-points): 3.6 min on 16 vCPUs (Intel Xeon).", "r²SCAN DFPT permittivity and Born charges with their ground state (11 atoms, 96 k-points, further k-points of its own for the field's response): 1.9 min on 16 vCPUs (Intel Xeon).", "Together these used 88 vCPU-minutes."]}}